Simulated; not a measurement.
{"series": "GaN with 16 Gd on cation sites, in a cell of 48 formula units, as a film", "what_changes": "the strain", "about": "These values are gathered from the members' own records, and the series may have further members that aren't given here. A pair of members is compared in the methods that have both. The methods disagree on it if two put it in opposite orders, each by more than any stated margin, and it's otherwise too close to tell if one is within that margin. Signs are counted likewise. A percentage is null where the mean size is within the margin. Agreement between methods doesn't show that they're right.", "quantities": [{"quantity": "the wurtzite phase's gap, in eV", "methods_and_checks": ["DFT, from structures that the learned potential PET-MAD proposed. Each semilocal functional has its own relaxations, and any other method is a single point on those of r²SCAN+rVV10. A film is a bulk cell, strained from its own composition's stress-free wurtzite phase. The gap counts a defect's level. The nearest checks against measurements follow. The HSE06 gap, against AlScN, AlBN, AlYN and ZnMgO films: 12% off on 13 values (mark 10%); the changes are 39% off; 7 of 8 go the right way. This missed our marks."], "members": [{"member": "-3%", "r²SCAN+rVV10": 2.15, "r²SCAN": 2.16, "PBEsol": 1.74, "LDA": 1.88, "HSE06": 2.94}, {"member": "-2%", "r²SCAN+rVV10": 2.14, "r²SCAN": 2.16, "PBEsol": 1.72, "LDA": 1.86, "HSE06": 2.94}, {"member": "-1%", "r²SCAN+rVV10": 2.12, "r²SCAN": 2.13, "PBEsol": 1.7, "LDA": 1.85, "HSE06": 2.93}, {"member": "0%", "r²SCAN+rVV10": 2.09, "r²SCAN": 2.1, "PBEsol": 1.67, "LDA": 1.82, "HSE06": 2.9}, {"member": "1%", "r²SCAN+rVV10": 2.05, "r²SCAN": 2.05, "PBEsol": 1.64, "LDA": 1.79, "HSE06": 2.84}, {"member": "2%", "r²SCAN+rVV10": 1.97, "r²SCAN": 1.98, "PBEsol": 1.57, "LDA": 1.72, "HSE06": 2.74}, {"member": "3%", "r²SCAN+rVV10": 1.84, "r²SCAN": 1.84, "PBEsol": 1.44, "LDA": 1.6, "HSE06": 2.6}], "agreement": {"margin": 0.03, "all methods": {"on_each_member's_sign": {"agree": 7, "disagree": 0}, "on_each_pair's_order": {"agree": 16, "disagree": 0, "too_close_to_tell": 5}}, "r²SCAN against r²SCAN+rVV10": {"on_each_member's_sign": {"agree": 7, "disagree": 0}, "on_each_pair's_order": {"agree": 17, "disagree": 0, "too_close_to_tell": 4}, "mean_difference": 0.00857, "mean_absolute_difference_as_percent_of_the_mean_size": 0.4, "mean_absolute_difference_in_changes_between_members_as_percent_of_their_mean_size": 6.0}, "PBEsol against r²SCAN+rVV10": {"on_each_member's_sign": {"agree": 7, "disagree": 0}, "on_each_pair's_order": {"agree": 16, "disagree": 0, "too_close_to_tell": 5}, "mean_difference": -0.411, "mean_absolute_difference_as_percent_of_the_mean_size": 20.1, "mean_absolute_difference_in_changes_between_members_as_percent_of_their_mean_size": 8.2}, "LDA against r²SCAN+rVV10": {"on_each_member's_sign": {"agree": 7, "disagree": 0}, "on_each_pair's_order": {"agree": 16, "disagree": 0, "too_close_to_tell": 5}, "mean_difference": -0.263, "mean_absolute_difference_as_percent_of_the_mean_size": 12.8, "mean_absolute_difference_in_changes_between_members_as_percent_of_their_mean_size": 12.7}, "HSE06 against r²SCAN+rVV10": {"on_each_member's_sign": {"agree": 7, "disagree": 0}, "on_each_pair's_order": {"agree": 17, "disagree": 0, "too_close_to_tell": 4}, "mean_difference": 0.79, "mean_absolute_difference_as_percent_of_the_mean_size": 38.5, "mean_absolute_difference_in_changes_between_members_as_percent_of_their_mean_size": 17.9}}}, {"quantity": "the barrier to uniform reversal by the layered hexagonal structure, in meV per formula unit", "methods_and_checks": ["DFT, from structures that the learned potential PET-MAD proposed. Each semilocal functional has its own relaxations, and any other method is a single point on those of r²SCAN+rVV10. A film is a bulk cell, strained from its own composition's stress-free wurtzite phase. A barrier is its top over the starting state, so it leaves out the larger climb from any lower structure on the way. Barriers have no measured values. The nearest checks against measurements follow, for r²SCAN+rVV10. The steepest slope of a uniform reversal's energy against its polarisation, in stress-free cells, against alloy films' coercive fields: 4.0 times as large on 9 values (mark 50%). This missed our marks. In clamped AlScN it's 6 times. Films switch by nuclei and moving walls. That slope's relative changes, against those of coercive fields: the changes are 39% off; 12 of 14 go the right way. This met our marks."], "members": [{"member": "-3%", "r²SCAN+rVV10": 431.3, "r²SCAN": 411.8, "PBEsol": 406.6, "LDA": 430.7, "HSE06": 418.6}, {"member": "-2%", "r²SCAN+rVV10": 412.3, "r²SCAN": 393.5, "PBEsol": 388.9, "LDA": 412.6, "HSE06": 399.4}, {"member": "-1%", "r²SCAN+rVV10": 389.2, "r²SCAN": 372.1, "PBEsol": 365.8, "LDA": 387.6, "HSE06": 381.9}, {"member": "0%", "r²SCAN+rVV10": 353.4, "r²SCAN": 343.9, "PBEsol": 330.4, "LDA": 349.4, "HSE06": 352.5}, {"member": "1%", "r²SCAN+rVV10": 316.4, "r²SCAN": 311.0, "PBEsol": 293.8, "LDA": 309.6, "HSE06": 319.2}, {"member": "2%", "r²SCAN+rVV10": 281.6, "r²SCAN": 279.7, "PBEsol": 259.1, "LDA": 272.1, "HSE06": 287.3}, {"member": "3%", "r²SCAN+rVV10": 249.3, "r²SCAN": 249.8, "PBEsol": 226.9, "LDA": 237.5, "HSE06": 257.3}], "agreement": {"margin": 2.0, "all methods": {"on_each_member's_sign": {"agree": 7, "disagree": 0}, "on_each_pair's_order": {"agree": 21, "disagree": 0}}, "r²SCAN against r²SCAN+rVV10": {"on_each_member's_sign": {"agree": 7, "disagree": 0}, "on_each_pair's_order": {"agree": 21, "disagree": 0}, "mean_difference": -10.2, "mean_absolute_difference_as_percent_of_the_mean_size": 3.0, "mean_absolute_difference_in_changes_between_members_as_percent_of_their_mean_size": 12.0}, "PBEsol against r²SCAN+rVV10": {"on_each_member's_sign": {"agree": 7, "disagree": 0}, "on_each_pair's_order": {"agree": 21, "disagree": 0}, "mean_difference": -23.1, "mean_absolute_difference_as_percent_of_the_mean_size": 6.7, "mean_absolute_difference_in_changes_between_members_as_percent_of_their_mean_size": 1.1}, "LDA against r²SCAN+rVV10": {"on_each_member's_sign": {"agree": 7, "disagree": 0}, "on_each_pair's_order": {"agree": 21, "disagree": 0}, "mean_difference": -4.86, "mean_absolute_difference_as_percent_of_the_mean_size": 1.4, "mean_absolute_difference_in_changes_between_members_as_percent_of_their_mean_size": 6.7}, "HSE06 against r²SCAN+rVV10": {"on_each_member's_sign": {"agree": 7, "disagree": 0}, "on_each_pair's_order": {"agree": 21, "disagree": 0}, "mean_difference": -2.47, "mean_absolute_difference_as_percent_of_the_mean_size": 2.1, "mean_absolute_difference_in_changes_between_members_as_percent_of_their_mean_size": 12.5}}}, {"quantity": "the barrier on the lowest free path found, in meV per formula unit", "methods_and_checks": ["DFT, from structures that the learned potential PET-MAD proposed. Each semilocal functional has its own relaxations, and any other method is a single point on those of r²SCAN+rVV10. A film is a bulk cell, strained from its own composition's stress-free wurtzite phase. A barrier is its top over the starting state, so it leaves out the larger climb from any lower structure on the way. On a free path the rows of atoms needn't reverse in step, so its barrier depends on the cell's size. The main method is r²SCAN+rVV10. The other methods have only the saddle that is highest in the main one. Barriers have no measured values. The nearest checks against measurements follow, for r²SCAN+rVV10. The steepest slope of a uniform reversal's energy against its polarisation, in stress-free cells, against alloy films' coercive fields: 4.0 times as large on 9 values (mark 50%). This missed our marks. In clamped AlScN it's 6 times. Films switch by nuclei and moving walls. That slope's relative changes, against those of coercive fields: the changes are 39% off; 12 of 14 go the right way. This met our marks."], "members": [{"member": "-3%", "note": "Its own record lists a doubt. On the free path HSE06 has only a point at the r²SCAN+rVV10 top, and is much lower there. Its own top may lie elsewhere on that path and be higher.", "r²SCAN+rVV10": 49.6, "r²SCAN": 39.3, "PBEsol": 45.6, "LDA": 53.2, "HSE06": 30.6}, {"member": "-2%", "note": "Its own record lists a doubt. On the free path HSE06 has only a point at the r²SCAN+rVV10 top, and is much lower there. Its own top may lie elsewhere on that path and be higher.", "r²SCAN+rVV10": 50.1, "r²SCAN": 41.1, "PBEsol": 46.3, "LDA": 53.5, "HSE06": 34.5}, {"member": "-1%", "note": "Its own record lists a doubt. ", "r²SCAN": 45.6, "PBEsol": 47.5, "LDA": 52.0, "HSE06": 41.8}, {"member": "0%", "r²SCAN+rVV10": 49.7, "r²SCAN": 44.0, "PBEsol": 47.8, "LDA": 53.1, "HSE06": 38.8}, {"member": "1%", "r²SCAN+rVV10": 50.5, "r²SCAN": 45.8, "PBEsol": 48.0, "LDA": 52.1, "HSE06": 42.1}, {"member": "2%", "r²SCAN+rVV10": 49.7, "r²SCAN": 45.4, "PBEsol": 47.1, "LDA": 51.0, "HSE06": 42.4}, {"member": "3%", "r²SCAN+rVV10": 48.0, "r²SCAN": 44.3, "PBEsol": 45.4, "LDA": 48.9, "HSE06": 41.8}]}, {"quantity": "the polarisation that reverses by the layered hexagonal structure, in μC/cm²", "methods_and_checks": ["DFT, from structures that the learned potential PET-MAD proposed. Each semilocal functional has its own relaxations, and any other method is a single point on those of r²SCAN+rVV10. A film is a bulk cell, strained from its own composition's stress-free wurtzite phase. The nearest checks against measurements follow, for r²SCAN+rVV10. The polarisation, against the remanent one of AlScN, AlBN, AlYN, AlGdN, GaScN and ZnMgO films: 7% off on 15 values (mark 10%); the changes are 37% off; 6 of 6 go the right way. This met our marks."], "members": [{"member": "-3%", "r²SCAN+rVV10": 122.5, "r²SCAN": 121.6, "PBEsol": 122.2, "LDA": 124.8}, {"member": "-2%", "r²SCAN+rVV10": 117.7, "r²SCAN": 117.0, "PBEsol": 117.4, "LDA": 119.9}, {"member": "-1%", "r²SCAN+rVV10": 112.7, "r²SCAN": 112.2, "PBEsol": 112.5, "LDA": 114.7}, {"member": "0%", "r²SCAN+rVV10": 107.7, "r²SCAN": 107.3, "PBEsol": 107.5, "LDA": 109.5}, {"member": "1%", "r²SCAN+rVV10": 102.6, "r²SCAN": 102.5, "PBEsol": 102.3, "LDA": 104.1}, {"member": "2%", "r²SCAN+rVV10": 97.7, "r²SCAN": 97.8, "PBEsol": 97.3, "LDA": 98.9}, {"member": "3%", "r²SCAN+rVV10": 93.0, "r²SCAN": 93.3, "PBEsol": 92.5, "LDA": 93.9}], "agreement": {"margin": 0.3, "all methods": {"on_each_member's_sign": {"agree": 7, "disagree": 0}, "on_each_pair's_order": {"agree": 21, "disagree": 0}}, "r²SCAN against r²SCAN+rVV10": {"on_each_member's_sign": {"agree": 7, "disagree": 0}, "on_each_pair's_order": {"agree": 21, "disagree": 0}, "mean_difference": -0.314, "mean_absolute_difference_as_percent_of_the_mean_size": 0.4, "mean_absolute_difference_in_changes_between_members_as_percent_of_their_mean_size": 4.0}, "PBEsol against r²SCAN+rVV10": {"on_each_member's_sign": {"agree": 7, "disagree": 0}, "on_each_pair's_order": {"agree": 21, "disagree": 0}, "mean_difference": -0.314, "mean_absolute_difference_as_percent_of_the_mean_size": 0.3, "mean_absolute_difference_in_changes_between_members_as_percent_of_their_mean_size": 0.9}, "LDA against r²SCAN+rVV10": {"on_each_member's_sign": {"agree": 7, "disagree": 0}, "on_each_pair's_order": {"agree": 21, "disagree": 0}, "mean_difference": 1.7, "mean_absolute_difference_as_percent_of_the_mean_size": 1.6, "mean_absolute_difference_in_changes_between_members_as_percent_of_their_mean_size": 4.8}}}]}